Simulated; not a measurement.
{"formula": "HfTi2AuN", "space_group": "P4/mmm", "property": "Mössbauer parameters", "of": {"nucleus": "197Au"}, "method": {"name": "r²SCAN", "program": "dft", "known_error": "Those of linear gold(I) were 11 to 38% too small, and those of square-planar gold(III) up to 1.9 mm/s off, most of all where the measured one is near zero. These runs use the DFT code's usual PAW data, as the ground state did."}, "notes": ["The hyperfine field rests on the calculated magnetic order, leaves out its orbital and dipolar parts, which can be as large, and isn't given as a value. It has hardly been tested at this nucleus, and may be several times off.", "Spin–orbit coupling is left out, which can move the gradients at and beside Hf and Au. In our tests it moved some heavy elements' by next to nothing, and Bi's in Bi₂Se₃ by over half.", "The gradients are those of the magnetic state, whose order, uneven filling of the orbitals or slight distortion can give a site a gradient or an asymmetry that the structure's symmetry forbids.", "The line was fitted to shifts from −1.47 to +2.45 mm/s, so one outside that range may be further off.", "The remaining notes are on the crystal's structure and ground state.", "r²SCAN can give a metal moments that are too large, or that the real one lacks, and can choose the wrong order."], "structure": {"cell": {"a": 4.118, "c": 4.417}, "sites": [["Hf", "1a", 0, 0, 0], ["Ti", "2e", 0, 0.5, 0.5], ["Au", "1c", 0.5, 0.5, 0], ["N", "1b", 0, 0, 0.5]], "relaxed_in": "r²SCAN", "starting_structure": "a calculated one from the Alexandria database"}, "values": {"sites": {"Au": {"isomer_shift_mm_per_s": null, "quadrupole_splitting_mm_per_s": 0.23, "Vzz_1e21_V_per_m2": 2.19, "asymmetry": 0, "Vzz_axis": "along c", "contact_hyperfine_field_T": null}}}, "ground_state": {"method": "r²SCAN", "program": "dft", "energy_above_hull_meV_per_atom": 16, "magnetic_order": "antiferromagnetic"}, "notes_on_the_results": {"notes": ["The parameters are for atoms at rest. Velocities are for the γ ray of 77.3 keV. The splitting has the sign of eQVzz, for the ground level's tabulated quadrupole moment Q of +547 mb (Stone, IAEA, INDC(NDS)-0833, 2021).", "At Au the isomer shift comes out as +4.55 mm/s.", "At Au the calculation gives a contact hyperfine field of zero.", "By Löwdin's projections in the DFT code, Au's d orbitals hold 9.48 electrons, and dxy + dx²−y² − (dxz + dyz)/2 − dz² is −0.03, with z along the axis of Vzz. These counts move charge from anions to cations, so they compare only between sites with like neighbours, and to about 0.03 electron. A positive imbalance makes Vzz more positive, but uneven p orbitals, which aren't counted, often outweigh it.", "The isomer shift is against a source in Pt, from the density at the nucleus by a straight line that is fitted to the measured shifts of 12 sites. It misses those by nearly a fifth of their range, so the shift isn't given as a value."]}, "run_times": {"this_property": ["r²SCAN single point with electric field gradients (10 atoms, 2,700 k-points, spin-polarised): 60 s on 16 vCPUs (Intel Xeon).", "r²SCAN single point with electric field gradients on a coarser k-mesh as a check (10 atoms, 1,210 k-points, spin-polarised): 4.0 min on 4 vCPUs (Intel Xeon).", "r²SCAN single point (10 atoms, 576 k-points, spin-polarised): 44 s on 4 vCPUs (AMD EPYC).", "Together these used 35 vCPU-minutes."]}}